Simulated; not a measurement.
{"formula": "YMgRh4In2", "space_group": "P4/mmm", "property": "plasma frequency and Fermi velocity", "method": {"name": "r²SCAN", "program": "The DFT code and BoltzTraP2 26.3.1", "known_error": "In our tests on 28 metals, its plasma frequencies missed the measured ones by 13% in the median and were mostly too high, most of all in the magnets Fe and FeSn, at 1.7 and 2.6 times the measured."}, "notes": ["BoltzTraP2 interpolated the bands from 144 irreducible k-points. The sums over the Fermi surface are at 300 K, without spin–orbit coupling. The plasma frequency is Drude's, unscreened. All electrons are taken to have one mean free path λ, which isn't calculated. Correlations that make electrons heavier are left out."], "structure": {"cell": {"a": 4.551, "c": 6.475}, "sites": [["Y", "1a", 0, 0, 0], ["Mg", "1d", 0.5, 0.5, 0.5], ["Rh", "4i", 0, 0.5, 0.2624], ["In", "1b", 0, 0, 0.5], ["In", "1c", 0.5, 0.5, 0]], "relaxed_in": "r²SCAN", "starting_structure": "a calculated one from the Open Quantum Materials Database"}, "values": {"plasma_frequency_eV": 3.73, "rms_fermi_velocity_1e5_m_per_s": 6.26, "resistivity_times_mean_free_path_1e-16_ohm_m2": 25.3, "lowest_plasma_frequency_eV": 3.69, "highest_plasma_frequency_eV": 3.8, "resistivity_times_mean_free_path_along_best_axis_1e-16_ohm_m2": 25.2, "resistivity_times_mean_free_path_along_worst_axis_1e-16_ohm_m2": 25.4}, "ground_state": {"method": "r²SCAN", "program": "dft", "energy_above_hull_meV_per_atom": 0, "magnetic_order": "none"}, "notes_on_the_results": {"notes": ["The plasma frequency is 3.69 eV in the ab plane and 3.80 along c, with a root mean square of 3.73. On their own k-mesh, these sums have 0.23 states per eV and atom at the Fermi level.", "The resistivity times λ is 25.4 × 10⁻¹⁶ Ω m² in the ab plane and 25.2 along c, with a harmonic mean of 25.3."]}, "run_times": {"this_property": ["r²SCAN single point with band energies, 2 runs (8 atoms, 360 k-points): 10 s (bands at 60 k-points) and 15 s (bands at 144 k-points) on 4 vCPUs.", "r²SCAN single point with band energies (8 atoms, 360 k-points, bands at 320 k-points): 10 s on 16 vCPUs (AMD EPYC).", "BoltzTraP2, band interpolation and Boltzmann transport, 2 runs (8 atoms, 7 bands): 10 s (60 irreducible k-points) and 11 s (144 irreducible k-points) on 4 vCPUs (AMD EPYC).", "Together these used 5.7 vCPU-minutes."]}}